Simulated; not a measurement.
{"formula": "NbWPd", "space_group": "P4/nmm", "property": "relaxed structure and formation energy", "method": {"name": "r²SCAN", "program": "dft", "known_error": "On alloys and other crystals with few anions or none in our tests, it missed measured formation enthalpies by 0.05 eV per atom and volumes by 1.5% on average. Its competing phases and elements may have used any of our builds. Put on one zero, their energies agreed within 0.13 meV per atom in nine of ten, but about one magnetic run in fifty ended in another state."}, "notes": ["A learned potential took the relaxation's first steps, and DFT finished it. No distortion of lower symmetry was looked for, except any that an order of spins or orbitals brings, so the crystal may be unstable against one.", "The values with spin–orbit coupling rest on a further run, with no atom moved. All the others leave it out.", "The hull is built from a list of measured and predicted phases of these elements, in the same method. Most of those were relaxed by a learned potential and then loosely by DFT, which in a few left the potential's cell as it was.", "In our tests the cohesive energies of 22 transition metals missed by 0.4 eV per atom on average, and a compound carries its elements' errors in proportion.", "The states at the Fermi level are averaged over about 0.1 eV.", "The formation energy is relative to bcc Nb, bcc W and fcc Pd (ferromagnetic in r²SCAN, unlike the real metal; the moments lower that metal by about 10 meV per Pd atom).", "Our list of phases has no other structure of this formula, so none was compared."], "values": {"formation_energy_eV_per_atom": -0.187, "energy_above_hull_meV_per_atom": 61, "cohesive_energy_eV_per_atom": 6.35, "band_gap_eV": 0.0, "states_at_fermi_level_per_eV_per_atom": 0.5, "unenhanced_sommerfeld_coefficient_mJ_per_K2_per_mol_of_atoms": 1.19, "density_g_per_cm3": 13.06, "volume_Å3_per_atom": 16.24, "magnetic_order": "none", "formation_energy_with_spin_orbit_eV_per_atom": -0.178, "band_gap_with_spin_orbit_eV": 0.0, "states_at_fermi_level_with_spin_orbit_per_eV_per_atom": 0.5, "dimensions_of_bonding": 3, "is_polar": false, "nearest_neighbours_Å": {"Nb–Pd": 2.69, "W–W": 2.75}, "neighbours": {"Nb": "5 Pd (4 at 2.69 and 1 at 3.03 Å), 5 W (4 at 2.84 and 1 at 3.19 Å) and 4 Nb at 3.24 Å", "W": "8 W (4 at 2.75 and 4 at 3.24 Å), 5 Nb (4 at 2.84 and 1 at 3.19 Å) and 1 Pd at 3.08 Å", "Pd": "5 Nb (4 at 2.69 and 1 at 3.03 Å), 4 Pd at 2.81 Å and 1 W at 3.08 Å"}, "lowest_mixture_of_other_formulas": [{"formula": "NbPd2", "space_group": "Immm", "share_of_atoms": 0.444, "formation_energy_eV_per_atom": -0.436, "structure_is_from": "the Materials Project"}, {"formula": "NbW3", "space_group": "Fm-3m", "share_of_atoms": 0.444, "formation_energy_eV_per_atom": -0.062, "structure_is_by_analogy": true}, {"formula": "Nb2Pd", "space_group": "Fmmm", "share_of_atoms": 0.111, "formation_energy_eV_per_atom": -0.244, "structure_is_from": "the Materials Project"}], "energy_above_that_mixture_meV_per_atom": 61}, "structure": {"origin_choice": 2, "cell": {"a": 3.238, "c": 9.298}, "sites": [["Nb", "2c", 0.25, 0.25, 0.2385], ["W", "2c", 0.25, 0.25, 0.5816], ["Pd", "2c", 0.25, 0.25, 0.9127]], "relaxed_in": "r²SCAN", "before_relaxation": {"source": "a calculated one from the Alexandria database", "space_group": "P4/nmm", "origin_choice": 2, "cell": {"a": 3.256, "c": 9.374}, "sites": [["Nb", "2c", 0.25, 0.25, 0.2399], ["W", "2c", 0.25, 0.25, 0.5811], ["Pd", "2c", 0.25, 0.25, 0.9126]]}}, "notes_on_the_results": {"notes": ["No lower state came from starting with parallel or opposed spins."]}, "run_times": {"relaxation_and_ground_state": ["The learned potential PET-MAD, first guess at the structure, which DFT may not use (6 atoms): 10 s on 4 vCPUs (AMD EPYC).", "r²SCAN single point, 11 runs: from 7 s (6 atoms, 384 k-points, light settings) to 39 s (12 atoms, 192 k-points, spin-polarised, light settings) on 4 vCPUs (Intel Xeon), summing to 2.9 min.", "r²SCAN single point (12 atoms, 192 k-points, spin-polarised, light settings): 7 s on 16 vCPUs (AMD EPYC).", "r²SCAN relaxation (6 atoms, 384 k-points, 5 steps): 19 s on 4 vCPUs (Intel Xeon).", "r²SCAN relaxation (6 atoms, 968 k-points, 4 steps): 10 s on 16 vCPUs (AMD EPYC).", "r²SCAN single point with band energies (6 atoms, 432 k-points, bands at 205 k-points): 21 s on 4 vCPUs (Intel Xeon).", "r²SCAN single point with density of states (6 atoms, 200 k-points, 1,600-point k-mesh for the density of states): 14 s on 4 vCPUs (Intel Xeon).", "r²SCAN+SOC single point with density of states (6 atoms, 200 k-points, 1,600-point k-mesh for the density of states): 13 s on 16 vCPUs (AMD EPYC).", "Together these used 24 vCPU-minutes."]}}